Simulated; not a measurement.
{"material": "amorphous Sc₀.₇Si₀.₃O₁.₆₅ on Ge", "family": "amorphous insulators on silicon, germanium and other cubic channels", "design": {"channel": "Ge", "host": "Sc", "guest": "Si", "share": 0.3, "nitrogen": 0}, "what": "one cell of amorphous Sc₀.₇Si₀.₃O₁.₆₅", "formula": "Sc28O66Si12", "method": "Quenched from the melt with the learned potential PET-MAD, which also gave the vibrations, and relaxed with its cell in r²SCAN (our DFT code). The gap with vibrations is from one snapshot, so its difference from the gap at rest is noisy. A gap is at Γ. It passes over one filled level for every 20 anions, and up to as many empty ones that are spread over fewer than ten atoms. Our DFT code is version 0.2.0, and VASP is version 6.6.1, in our patched build r10. PET-MAD gives forces in two ways, as the gradient of its energy and by a quicker direct prediction, which needn't agree with it. This cell was quenched with the gradient, and the glasses in the method's own check against measurements with the direct forces. The optical permittivity is from r²SCAN in VASP.", "check_against_measurements": {"summary": "This method failed its check, against internal photoemission from one group on 12 channels and photoemission from seven groups on silicon. Between channels, a change in the insulator's conduction edge over the channel's valence edge was 0.68 eV off (root mean square), where 0.5 was allowed and predicting no change gives 0.70. A change of insulator was 0.69 eV off for electrons, against 0.64, and 0.87 for holes, against 0.92. Without silica, both were about twice as far off as predicting no change. Against internal photoemission, the conduction edges of insulators other than silica lay 0.5 eV too low on silicon, on average, and 0.5 eV too high on germanium. Barriers for holes were 0.7 eV too high on average, and Al₂O₃'s and HfO₂'s on silicon 0.9 to 2.3 eV too high. Nine of the alloy channels weren't compared, SiGe among them. The channel's gap, which the barrier for electrons subtracts, is unchecked, as are the density, the permittivity and the bonds.", "properties": {}}, "caveats": ["By our own rule, a cell is partly crystallised if its cations' strongest Bragg peak is over half a perfect crystal's. Glassy ones have 0.15 to 0.4 of it, and some lie between.", "The hybrid's gaps of these glasses can miss those of real films by about 2 eV either way. Silica's is 9.9 eV against a measured 8.9 (Afanas'ev and Stesmans, 2000)."], "quench_ps": 13.8, "partly_crystallised": false, "density_g_cm3": 2.948, "optical_permittivity_zz": 3.109, "gap_ev": {"r2scan": 4.629, "hse06": 5.915, "dielectric_dependent_pbe0": 7.403, "dielectric_dependent_pbe0_with_vibrations": 7.048}, "cations": {"Sc": {"anions_around": 5.607, "median_bond_angstrom": 2.086}, "Si": {"anions_around": 4.0, "median_bond_angstrom": 1.632}}, "largest_force_left_ev_angstrom": 0.064, "structure_from_learned_potential": {"lattice_angstrom": [[11.417, 0.0, 0.0], [0.0, 11.417, 0.0], [0.0, 0.0, 11.417]], "sites_fractional": [["Si", 0.1541, 0.4248, 0.4215], ["Sc", 0.1041, 0.1964, 0.5218], ["Sc", 0.6498, 0.9514, 0.5468], ["Si", 0.5724, 0.215, 0.01], ["O", 0.449, 0.6815, 0.3832], ["Si", 0.2573, 0.3338, 0.7266], ["Si", 0.8854, 0.1218, 0.2188], ["Sc", 0.9941, 0.5567, 0.0365], ["O", 0.9257, 0.0412, 0.3302], ["O", 0.373, 0.0742, 0.2791], ["O", 0.9161, 0.4517, 0.6514], ["Si", 0.3034, 0.0372, 0.3955], ["O", 0.5189, 0.6981, 0.6494], ["Si", 0.6577, 0.6657, 0.654], ["O", 0.1552, 0.8638, 0.978], ["O", 0.3457, 0.9982, 0.8352], ["O", 0.9326, 0.9619, 0.9509], ["O", 0.2973, 0.8468, 0.6649], ["O", 0.1141, 0.5132, 0.5326], ["Sc", 0.8543, 0.5207, 0.7973], ["O", 0.9103, 0.5667, 0.4329], ["Sc", 0.8683, 0.1097, 0.6964], ["O", 0.7011, 0.8352, 0.0017], ["O", 0.9487, 0.4084, 0.9394], ["O", 0.8321, 0.2403, 0.2786], ["Si", 0.4203, 0.7795, 0.1011], ["Sc", 0.9332, 0.6779, 0.2718], ["Sc", 0.1508, 0.7721, 0.1346], ["O", 0.3108, 0.8973, 0.4175], ["Sc", 0.7879, 0.1777, 0.456], ["Sc", 0.605, 0.6774, 0.3224], ["O", 0.1258, 0.2989, 0.6823], ["O", 0.9253, 0.5166, 0.1986], ["O", 0.9006, 0.2044, 0.8356], ["O", 0.4918, 0.9475, 0.5975], ["O", 0.3196, 0.7344, 0.1898], ["Sc", 0.4197, 0.7992, 0.5239], ["O", 0.362, 0.1167, 0.5003], ["O", 0.3366, 0.2134, 0.7121], ["Sc", 0.3159, 0.1559, 0.9025], ["Sc", 0.167, 0.7108, 0.6348], ["O", 0.1, 0.8427, 0.7642], ["O", 0.6369, 0.3407, 0.0376], ["O", 0.6749, 0.5128, 0.3377], ["Sc", 0.2893, 0.5549, 0.9272], ["Sc", 0.9959, 0.8047, 0.9198], ["O", 0.6399, 0.8252, 0.4083], ["Sc", 0.7616, 0.9148, 0.3074], ["O", 0.4516, 0.5261, 0.853], ["O", 0.2917, 0.089, 0.0659], ["Sc", 0.2788, 0.8376, 0.849], ["O", 0.7326, 0.785, 0.621], ["O", 0.9832, 0.6631, 0.6285], ["O", 0.3354, 0.4214, 0.6467], ["O", 0.1644, 0.5928, 0.0385], ["Si", 0.6545, 0.4505, 0.4648], ["Sc", 0.0525, 0.2901, 0.8504], ["O", 0.6992, 0.6131, 0.7774], ["O", 0.7023, 0.5964, 0.0222], ["O", 0.6721, 0.5618, 0.5557], ["O", 0.9285, 0.9447, 0.6634], ["O", 0.0812, 0.8536, 0.5374], ["O", 0.1372, 0.1574, 0.9131], ["Sc", 0.6114, 0.4895, 0.9183], ["O", 0.4662, 0.239, 0.9228], ["Sc", 0.0943, 0.0395, 0.0417], ["Sc", 0.3952, 0.5802, 0.69], ["O", 0.2204, 0.5027, 0.3272], ["O", 0.253, 0.6443, 0.781], ["O", 0.7334, 0.3972, 0.8376], ["O", 0.5465, 0.7171, 0.139], ["O", 0.1635, 0.072, 0.3996], ["Sc", 0.0652, 0.922, 0.3527], ["O", 0.1115, 0.9394, 0.1893], ["Sc", 0.8972, 0.7954, 0.5564], ["Sc", 0.3431, 0.0211, 0.6608], ["O", 0.8966, 0.8231, 0.3847], ["Sc", 0.3975, 0.2895, 0.5337], ["O", 0.2993, 0.658, 0.5402], ["Sc", 0.771, 0.9916, 0.0001], ["O", 0.3774, 0.7402, 0.9708], ["O", 0.9475, 0.6409, 0.8844], ["O", 0.7534, 0.7396, 0.2098], ["Sc", 0.8733, 0.4118, 0.3283], ["O", 0.4422, 0.919, 0.1153], ["O", 0.9369, 0.1723, 0.5517], ["Si", 0.073, 0.9345, 0.6569], ["O", 0.2342, 0.3817, 0.8596], ["O", 0.9797, 0.7302, 0.0999], ["O", 0.1459, 0.0534, 0.6465], ["O", 0.5203, 0.1348, 0.1175], ["Si", 0.6852, 0.7215, 0.0818], ["O", 0.6932, 0.043, 0.4017], ["O", 0.2378, 0.3164, 0.4646], ["Sc", 0.276, 0.6624, 0.352], ["O", 0.1055, 0.735, 0.3092], ["O", 0.7209, 0.1, 0.6181], ["Sc", 0.8018, 0.2942, 0.9519], ["O", 0.9704, 0.1511, 0.1111], ["O", 0.7596, 0.3539, 0.4696], ["O", 0.6874, 0.1424, 0.9555], ["Si", 0.4048, 0.0544, 0.1436], ["O", 0.0334, 0.3521, 0.3953], ["O", 0.5318, 0.3839, 0.4892], ["Si", 0.9743, 0.5371, 0.5576], ["O", 0.7811, 0.0316, 0.1675]]}, "structure_after_r2scan": {"lattice_angstrom": [[11.478, -0.056, 0.129], [-0.056, 11.162, -0.073], [0.129, -0.073, 11.662]], "sites_fractional": [["Si", 0.1527, 0.4303, 0.4238], ["Sc", 0.1111, 0.1899, 0.5302], ["Sc", 0.651, 0.9511, 0.5437], ["Si", 0.5687, 0.2204, 0.01], ["O", 0.4471, 0.6812, 0.38], ["Si", 0.2565, 0.3298, 0.7299], ["Si", 0.8891, 0.1278, 0.2187], ["Sc", 0.9911, 0.5515, 0.0373], ["O", 0.925, 0.049, 0.3302], ["O", 0.3674, 0.071, 0.2781], ["O", 0.9159, 0.4365, 0.6485], ["Si", 0.3019, 0.0314, 0.3952], ["O", 0.5216, 0.6985, 0.6466], ["Si", 0.6594, 0.6686, 0.6546], ["O", 0.1569, 0.8609, 0.9772], ["O", 0.3462, 0.9954, 0.8326], ["O", 0.9396, 0.9625, 0.959], ["O", 0.2977, 0.8421, 0.6647], ["O", 0.1132, 0.5203, 0.5366], ["Sc", 0.8573, 0.5306, 0.7867], ["O", 0.9102, 0.5807, 0.4461], ["Sc", 0.8701, 0.1057, 0.6917], ["O", 0.7022, 0.8421, 0.0027], ["O", 0.9482, 0.4012, 0.9422], ["O", 0.834, 0.2474, 0.2784], ["Si", 0.4196, 0.7812, 0.0983], ["Sc", 0.9318, 0.6842, 0.265], ["Sc", 0.152, 0.7685, 0.1309], ["O", 0.3106, 0.8884, 0.4164], ["Sc", 0.7997, 0.1756, 0.4539], ["Sc", 0.6013, 0.6785, 0.3158], ["O", 0.1262, 0.2947, 0.6878], ["O", 0.9232, 0.518, 0.2021], ["O", 0.8962, 0.1949, 0.8367], ["O", 0.4912, 0.9498, 0.5922], ["O", 0.3195, 0.7368, 0.1886], ["Sc", 0.4224, 0.7955, 0.5234], ["O", 0.3555, 0.1146, 0.499], ["O", 0.3353, 0.2087, 0.713], ["Sc", 0.3161, 0.1546, 0.9028], ["Sc", 0.1671, 0.6985, 0.6374], ["O", 0.1, 0.8376, 0.7639], ["O", 0.632, 0.3514, 0.0285], ["O", 0.6785, 0.5193, 0.3488], ["Sc", 0.2907, 0.5528, 0.9271], ["Sc", 0.9993, 0.804, 0.9204], ["O", 0.6378, 0.8244, 0.4057], ["Sc", 0.7612, 0.9181, 0.3063], ["O", 0.453, 0.5276, 0.848], ["O", 0.2906, 0.0936, 0.0666], ["Sc", 0.2778, 0.8337, 0.8471], ["O", 0.7339, 0.7875, 0.613], ["O", 0.9726, 0.654, 0.6469], ["O", 0.3321, 0.419, 0.648], ["O", 0.1618, 0.5903, 0.0356], ["Si", 0.6558, 0.4511, 0.4705], ["Sc", 0.0491, 0.2816, 0.853], ["O", 0.7005, 0.6261, 0.7787], ["O", 0.7051, 0.6, 0.0202], ["O", 0.6795, 0.5536, 0.5693], ["O", 0.9279, 0.9353, 0.6614], ["O", 0.0808, 0.8373, 0.5387], ["O", 0.1383, 0.1516, 0.9121], ["Sc", 0.6137, 0.4999, 0.9102], ["O", 0.4676, 0.2355, 0.9204], ["Sc", 0.0965, 0.0393, 0.044], ["Sc", 0.3974, 0.5788, 0.691], ["O", 0.2201, 0.5096, 0.3316], ["O", 0.2542, 0.6404, 0.783], ["O", 0.7375, 0.4055, 0.832], ["O", 0.5449, 0.7197, 0.1349], ["O", 0.1629, 0.066, 0.4018], ["Sc", 0.0613, 0.9224, 0.3483], ["O", 0.1113, 0.9395, 0.1889], ["Sc", 0.8989, 0.7777, 0.5464], ["Sc", 0.3423, 0.0186, 0.661], ["O", 0.8947, 0.8272, 0.3814], ["Sc", 0.3933, 0.2917, 0.5306], ["O", 0.303, 0.6531, 0.5428], ["Sc", 0.778, 0.9984, 0.0028], ["O", 0.3757, 0.7381, 0.9722], ["O", 0.9479, 0.6367, 0.8901], ["O", 0.7502, 0.7449, 0.2057], ["Sc", 0.8728, 0.4177, 0.3332], ["O", 0.4421, 0.9242, 0.1098], ["O", 0.9446, 0.1682, 0.551], ["Si", 0.0705, 0.9237, 0.6553], ["O", 0.2361, 0.3782, 0.8611], ["O", 0.98, 0.7302, 0.0999], ["O", 0.1454, 0.0453, 0.6441], ["O", 0.5127, 0.1496, 0.1213], ["Si", 0.6847, 0.7267, 0.0807], ["O", 0.6947, 0.0464, 0.4022], ["O", 0.2337, 0.3196, 0.466], ["Sc", 0.275, 0.6751, 0.3532], ["O", 0.1024, 0.7366, 0.3029], ["O", 0.7274, 0.0985, 0.6134], ["Sc", 0.7966, 0.2994, 0.9444], ["O", 0.9786, 0.1552, 0.1158], ["O", 0.7586, 0.352, 0.4696], ["O", 0.6845, 0.1443, 0.9622], ["Si", 0.4008, 0.0603, 0.1434], ["O", 0.0292, 0.3638, 0.3982], ["O", 0.5297, 0.3877, 0.4914], ["Si", 0.9715, 0.5319, 0.5627], ["O", 0.7858, 0.0352, 0.1686]]}, "run_times": ["r²SCAN and HSE06 on the channel's crystal in our DFT code (8 atoms): 44 s on 16 vCPUs (Intel Xeon).", "melt and quench of the insulator on the channel with PET-MAD, 10 runs (239 atoms): 622 to 2,443 s each on 16 vCPUs (AMD EPYC, Intel Xeon).", "r²SCAN relaxation of the stack in our DFT code, 10 runs (239 atoms): 214 to 641 s each on 16 vCPUs (AMD EPYC, Intel Xeon).", "melt, quench and vibrations of the glass with PET-MAD, on its energy's gradient, 6 runs (106 atoms): 4,862 to 5,026 s each on 4 vCPUs (AMD EPYC).", "r²SCAN relaxation of the glass in our DFT code, 6 runs (106 atoms): 108 to 220 s each on 16 vCPUs (AMD EPYC, Intel Xeon).", "levels of the glass in our DFT code, once with HSE06 and twice with dielectric-dependent PBE0, 6 runs (106 atoms): 182 to 493 s each on 16 vCPUs (AMD EPYC, Intel Xeon)."]}